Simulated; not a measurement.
{"formula": "PbBrF", "space_group": "P4/nmm", "property": "the elastic constants, and the bulk, shear and Young's moduli, in a hybrid", "method": {"name": "small strains in a hybrid, starting from the crystal as relaxed in B3LYP", "program": "dft", "run_in": "B3LYP", "as_run": ["The DFT code strained the relaxed crystal in B3LYP. Its stresses are corrected for a coarse k-mesh by runs of r²SCAN."], "by_quantity": ["elastic constant C₁₁, elastic constant C₁₂, elastic constant C₁₃, elastic constant C₃₃, elastic constant C₄₄, elastic constant C₆₆: B3LYP; from a calculation that gave no moduli"], "in_general": "The crystal is strained slightly along each independent direction, in the hybrid that relaxed it and its own magnetic order. Each cell's atoms are relaxed on a coarse k-mesh, and r²SCAN's change of stress on a fine one corrects for that, except in a magnetic or correlated insulator, or where a strain nearly closes r²SCAN's gap. The moduli are Hill's means at 0 K. The DFT code relaxes the crystal and each strained cell's atoms, and gives the stresses. Our own scripts combine them and fit the constants."}, "notes": ["The DFT code strained the relaxed crystal in B3LYP. Its stresses are corrected for a coarse k-mesh by runs of r²SCAN."], "caution": "Some of these results are doubtful; see the notes after them.", "values": {"bulk_modulus_in_GPa": null, "shear_modulus_in_GPa": null, "Young's_modulus_in_GPa": null}, "structure": {"origin_choice": 2, "cell": {"a": 4.147, "c": 12.944}, "sites": [["Pb", "2c", 0.25, 0.25, 0.1171], ["Br", "2c", 0.25, 0.25, 0.7758], ["F", "2a", 0.75, 0.25, 0]], "relaxed_in": "B3LYP", "starting_structure": "a measured one from the Crystallography Open Database"}, "notes_on_the_results": {"notes": ["Elastic constants in GPa (atoms relaxed under strains of about 1%, x along a and y in the plane of a and b): C₁₁ = 38.6, C₁₂ = 11.0, C₁₃ = 0.4, C₃₃ = 0.6, C₄₄ = 0.0, C₆₆ = 13.0.", "Hill's mean would give a bulk modulus of 5.9 GPa and a shear modulus of 3.5 GPa. Those may be far off, and don't count as results, since the strain ε₄ costs too little to tell whether the crystal is mechanically stable."]}, "run_times": {"this_calculation": ["r²SCAN relaxation in a fixed cell for the elastic constants, 5 runs (6 atoms, 100 k-points, 4 steps): 13 to 20 s each on 4 vCPUs (AMD EPYC), summing to 87 s.", "B3LYP relaxation in a fixed cell for the elastic constants, 4 runs (6 atoms, 16 k-points): from 8 s (2 steps) to 13 s (1 step) on 16 vCPUs (AMD EPYC), summing to 39 s.", "r²SCAN single point for the elastic constants, 8 runs (6 atoms): from 5 s (16 k-points) to 10 s (100 k-points) on 4 vCPUs (AMD EPYC), summing to 53 s.", "Together these used 20 vCPU-minutes."]}}